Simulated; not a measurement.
{"formula": "ErBiW2O9", "space_group": "Pnma", "property": "relaxed structure and ground state", "method": {"name": "optB88-vdW", "program": "VASP 6.6.1", "in_general": "The crystal is relaxed with density functional theory in VASP, a plane-wave PAW code, using optB88-vdW, a nonlocal van der Waals functional, with spin. DFT starts from a learned potential's guess (PET-MAD or PET-OMat) where that lies near the starting structure, and from the starting structure too where the guess goes far. A few collinear magnetic orders are tried wherever a moment survives, and the relaxation keeps the starting symmetry unless such an order lowers it. All this is at 0 K, for perfectly ordered crystals, without zero-point energy, spin–orbit coupling or a Hubbard U. VASP gives the energies, forces and stresses, and our own optimiser moves the atoms and the cell, with the stress corrected for the finite cutoff.", "caveats": ["Holding 4f in the core can leave false steps in formation energy against La and Lu, which keep it in the valence. We haven't measured them in optB88-vdW. A frozen 4f shell overstates the lanthanides' contraction. In our r²SCAN tests against measured cells, insulators' volumes were typically 2% too large with Pr or Nd and 1 to 2% too small with Dy to Tm, against 0.5% too large with Y, La or Lu.", "Spin–orbit coupling, which is left out, may narrow this gap. In our tests on 266 insulators with bismuth, pooled over methods from PBE and r²SCAN to hybrids and G₀W₀, it took 0.45 eV off the gap in the median, and up to 1.7.", "Our PAW files hold the 4f electrons of Er in the core, as those of a trivalent ion, so its 4f moments and levels are left out unless a method treats that shell by name."]}, "notes": ["Er is calculated as trivalent, with its 4f electrons held in the core, so their moment and levels are left out.", "Holding 4f in the core can leave false steps in formation energy against La and Lu, which keep it in the valence. We haven't measured them in optB88-vdW. A frozen 4f shell overstates the lanthanides' contraction. In our r²SCAN tests against measured cells, insulators' volumes were typically 2% too large with Pr or Nd and 1 to 2% too small with Dy to Tm, against 0.5% too large with Y, La or Lu."], "values": {"volume_Å3_per_atom": 13.79, "density_g_per_cm3": 8.23, "formation_energy_eV_per_atom": -2.567, "band_gap_eV": 2.72, "least_direct_gap_eV": 3.03, "magnetic_order_without_4f_moments": "none"}, "structure": {"cell": {"a": 32.101, "b": 5.669, "c": 3.94}, "sites": [["Er", "4c", 0.1678, 0.25, 0.2401], ["Bi", "4c", 0.0279, 0.25, 0.7734], ["W", "4c", 0.2936, 0.25, 0.2968], ["W", "4c", 0.4198, 0.25, 0.7901], ["O", "4c", 0.2384, 0.25, 0.2325], ["O", "4c", 0.2974, 0.25, 0.7534], ["O", "4c", 0.4259, 0.25, 0.2505], ["O", "8d", 0.0295, 0.5199, 0.2435], ["O", "8d", 0.1143, 0.5004, 0.2406], ["O", "8d", 0.1787, 0.0286, 0.7363]], "relaxed_in": "optB88-vdW", "starting_structure": "a calculated one from the Materials Project", "before_relaxation": {"space_group": "Pnma", "cell": {"a": 32.713, "b": 5.749, "c": 3.916}, "sites": [["Er", "4c", 0.1672, 0.25, 0.2399], ["Bi", "4c", 0.0267, 0.25, 0.7732], ["W", "4c", 0.2934, 0.25, 0.2684], ["W", "4c", 0.42, 0.25, 0.7629], ["O", "4c", 0.2382, 0.25, 0.2359], ["O", "4c", 0.2977, 0.25, 0.7479], ["O", "4c", 0.4267, 0.25, 0.2486], ["O", "8d", 0.0294, 0.5198, 0.2442], ["O", "8d", 0.1143, 0.5002, 0.2429], ["O", "8d", 0.1787, 0.0309, 0.7379]]}}, "notes_on_the_results": {"notes": ["Relaxed ErBiW₂O₉: space group Pnma, 52 atoms in the primitive cell, 13.79 Å³ per atom, 8.23 g/cm³", "Neighbours: Er has 7 O at 2.23 to 2.37 Å [2 more O at 3.05 Å]. Bi has 6 O (2 at 2.26, 2 at 2.40 and 2 at 2.59 Å). W1 has 5 O (4 at 1.79 to 1.83 and 1 at 2.14 Å) [WO₅ trigonal bipyramid]. W2 has 6 O (3 at 1.80 to 1.82 and 3 at 2.09 to 2.14 Å) [WO₆ octahedron, uneven bonds, angles 77 to 104°]. O1 and O5 have 1 W at 1.79 to 1.80 Å and 1 Er at 2.23 to 2.27 Å. O2 and O3 have 2 W (1 at 1.80 to 1.82 and 1 at 2.14 Å) (169 to 173° apart). O4 has 1 W at 2.09 Å and 3 Bi (1 at 2.26, 1 at 2.40 and 1 at 2.59 Å). O6 has 1 W at 1.83 Å and 2 Er at 2.35 and 2.37 Å. The shortest Bi–W distance is 3.48 Å, Er–W 3.55 Å, Bi–Bi 3.80 Å, Er–Er 3.94 Å and W–W 3.94 Å.", "Formation energy: −2.567 eV per atom, from hcp Er (space group P6_3/mmc), rhombohedral Bi (space group R-3m), bcc W (space group Im-3m) and O₂ molecules.", "Magnetism: no moments survive from a start with parallel spins. Er's 4f moment is left out, since its 4f electrons are held in the core.", "Band gap (optB88-vdW): 2.72 eV, indirect, from the zone-boundary point k = (0, 0.5, 0.5) to Γ. The least direct gap is 3.03 eV, at a point near k = (0, 0.21, 0). Spin–orbit coupling, which is left out, may narrow this gap. In our tests on 266 insulators with bismuth, pooled over methods from PBE and r²SCAN to hybrids and G₀W₀, it took 0.45 eV off the gap in the median, and up to 1.7. Here k is in the reciprocal axes of the conventional cell."]}, "run_times": {"this_calculation": ["The learned potential PET-OMat, first guess at the structure, which DFT may not use (52 atoms): 13 s on 4 vCPUs (AMD EPYC).", "VASP, optB88-vdW single point, 2 runs (52 atoms): 20 min (36 k-points) and 37 min (18 k-points, spin-polarised, light settings) on 32 vCPUs (AMD EPYC).", "The learned potential PET-OMat, finite-difference Hessian to precondition DFT's relaxation (52 atoms): 19 s on 4 vCPUs (AMD EPYC).", "VASP, optB88-vdW relaxation (52 atoms, 18 k-points, 9 steps): 76 min on 32 vCPUs (AMD EPYC).", "VASP, optB88-vdW single point with band energies (52 atoms, 20 k-points, bands at 126 k-points): 1.9 h on 32 vCPUs (AMD EPYC).", "Together these used 131 vCPU-hours."]}}